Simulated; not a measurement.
{"formula": "Ba2Cu2HfS5", "space_group": "C2/m", "property": "relaxed structure and formation energy", "method": {"name": "r²SCAN", "program": "dft", "known_error": "On compounds other than oxides and halides in our tests, it missed measured formation enthalpies by 0.06 eV per atom and volumes by 1.6% on average. Its competing phases and elements may have used any of our builds. Put on one zero, their energies agreed within 0.13 meV per atom in nine of ten, but about one magnetic run in fifty ended in another state."}, "notes": ["A learned potential took the relaxation's first steps, and DFT finished it. No distortion of lower symmetry was looked for, except any that an order of spins or orbitals brings, so the crystal may be unstable against one.", "The values with spin–orbit coupling rest on a further run, with no atom moved. All the others leave it out.", "The hull is built from a list of measured and predicted phases of these elements, in the same method. Most of those were relaxed by a learned potential and then loosely by DFT, which in a few left the potential's cell as it was.", "In our tests the cohesive energies of 22 transition metals missed by 0.4 eV per atom on average, and a compound carries its elements' errors in proportion.", "A label such as S1 counts that element's sites, in the structure's order.", "The formation energy is relative to bcc Ba, fcc Cu, hcp Hf and orthorhombic S₈.", "Our list of phases has no other structure of this formula, so none was compared.", "r²SCAN puts Cu's and Ag's filled d levels too high, so such a compound's gap is typically 0.6 to 1.1 eV too narrow, and can close."], "caution": "Some of these results are doubtful; see the notes after them.", "values": {"formation_energy_eV_per_atom": -1.663, "energy_above_hull_meV_per_atom": 0, "cohesive_energy_eV_per_atom": 4.96, "band_gap_eV": 0.41, "gap_is_direct": false, "least_direct_gap_eV": 0.66, "density_g_per_cm3": 5.53, "volume_Å3_per_atom": 22.23, "magnetic_order": "none", "formation_energy_with_spin_orbit_eV_per_atom": -1.662, "band_gap_with_spin_orbit_eV": 0.41, "least_direct_gap_with_spin_orbit_eV": 0.65, "dimensions_of_bonding": 3, "is_polar": false, "nearest_neighbours_Å": {"Cu–S": 2.31, "Hf–S": 2.55, "Ba–S": 3.05}, "neighbours": {"Ba": "8 S at 3.05 to 3.54 Å", "Cu": "4 S (2 at 2.31 and 2 at 2.32 Å) and 2 Hf at 3.15 Å [CuS₄ tetrahedron, angles 106 to 116°]", "Hf": "6 S (2 at 2.55 and 4 at 2.64 Å) and 4 Cu at 3.15 Å [HfS₆ octahedron, angles 83 to 97°]", "S1": "2 Cu at 2.31 Å (180° apart) and 4 Ba at 3.05 Å", "S2": "2 Cu at 2.32 Å (116° apart), 1 Hf at 2.55 Å and 3 Ba (2 at 3.15 and 1 at 3.54 Å)", "S3": "1 Cu at 2.31 Å, 2 Hf at 2.64 Å and 3 Ba (1 at 3.27 and 2 at 3.42 Å)"}, "shortest_distances_of_other_pairs_Å": {"Ba–Cu": 3.68, "Ba–Ba": 3.94, "Cu–Cu": 3.94, "Hf–Hf": 3.94}, "lowest_mixture_of_other_formulas": [{"formula": "BaCu3S3", "space_group": "Pm-3n", "share_of_atoms": 0.35, "formation_energy_eV_per_atom": -0.911, "structure_is_from": "Alexandria"}, {"formula": "Ba2HfS4", "space_group": "I4/mmm", "share_of_atoms": 0.35, "formation_energy_eV_per_atom": -2.239, "structure_is_from": "the Materials Project"}, {"formula": "BaHfS3", "space_group": "Pnma", "share_of_atoms": 0.25, "formation_energy_eV_per_atom": -2.14, "structure_is_from": "the Materials Project"}, {"formula": "Cu", "share_of_atoms": 0.05}], "energy_above_that_mixture_meV_per_atom": -26}, "structure": {"cell": {"a": 13.672, "b": 3.939, "c": 9.189, "beta": 116.07}, "sites": [["Ba", "4i", 0.1782, 0, 0.702], ["Cu", "4i", 0.4488, 0, 0.7079], ["Hf", "2a", 0, 0, 0], ["S", "2d", 0, 0.5, 0.5], ["S", "4i", 0.1417, 0, 0.2961], ["S", "4i", 0.3918, 0, 0.0536]], "relaxed_in": "r²SCAN", "before_relaxation": {"source": "a calculated one, made by putting other elements into a structure from the Materials Project or the Crystallography Open Database and relaxing it with the learned potential PET-OMat", "space_group": "C2/m", "cell": {"a": 13.673, "b": 3.961, "c": 9.231, "beta": 115.56}, "sites": [["Ba", "4i", 0.1773, 0, 0.7041], ["Cu", "4i", 0.4492, 0, 0.7105], ["Hf", "2a", 0, 0, 0], ["S", "2d", 0, 0.5, 0.5], ["S", "4i", 0.1412, 0, 0.2931], ["S", "4i", 0.3914, 0, 0.054]]}}, "notes_on_the_results": {"notes": ["With a gap as narrow as this crystal's, r²SCAN can put the wrong valley lowest, as it does in Ge.", "Through its 8 S, Ba shares faces with 2 Ba, edges with 5 Ba, 5 Cu and 3 Hf, and corners with 2 Ba, 3 Cu and 3 Hf. Through its 4 S, Cu shares edges with 5 Ba and 2 Hf, and corners with 3 Ba and 3 Cu (Cu–S–Cu 116 to 180°). Through its 6 S, Hf shares edges with 6 Ba, 4 Cu and 2 Hf, and corners with 6 Ba.", "The relaxed crystal is itself among the listed phases, one built by analogy with a form of Ba₂Cu₂US₅.", "No moments survive from a start with parallel spins.", "The band gap is indirect, from Γ to the zone-boundary point k = (1, 0, 0). The least direct gap lies at Γ. Here k is in the reciprocal axes of the conventional cell."]}, "run_times": {"relaxation_and_ground_state": ["The learned potential PET-MAD, first guess at the structure, which DFT may not use (10 atoms): 18 s on 4 vCPUs (Intel Xeon).", "r²SCAN single point, 4 runs (10 atoms): from 11 s (54 k-points) to 22 s (200 k-points) on 4 vCPUs (AMD EPYC), summing to 72 s.", "r²SCAN relaxation (10 atoms, 108 k-points, 5 steps): 14 s on 16 vCPUs (AMD EPYC).", "r²SCAN single point with band energies (10 atoms, 108 k-points, bands at 178 k-points): 17 s on 16 vCPUs (AMD EPYC).", "r²SCAN single point with band energies, 3 runs (10 atoms, 108 k-points): from 11 s (bands at 11 k-points) to 22 s (bands at 32 k-points) on 4 vCPUs (AMD EPYC), summing to 47 s.", "r²SCAN+SOC single point with band energies (10 atoms, 54 k-points, bands at 12 k-points): 15 s on 16 vCPUs (AMD EPYC).", "Together these used 21 vCPU-minutes."]}}